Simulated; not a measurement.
{"series": "recombinative desorption, as the reaction changes (crystal: Si; face: (001)-2×1 with rebonded SB steps; cover of the other sites: Cl; site: two neighbouring rebonded atoms at a step's foot; site's atoms: Ge and Ge)", "what_changes": "the reaction", "about": "These values are gathered from the members' own records, and the series may have further members that aren't given here. A pair of members is compared in the methods that have both. The methods disagree on it if two put it in opposite orders, each by more than any stated margin, and it's otherwise too close to tell if one is within that margin. Signs are counted likewise. A percentage is null where the mean size is within the margin. Agreement between methods doesn't show that they're right.", "quantities": [{"quantity": "the barrier from the lowest earlier minimum on the surface to the saddle, in eV", "methods_and_checks": [{"for": ["Br* + H* → HBr(g), at two neighbouring rebonded atoms at a step's foot (Ge–Br and Ge–H)", "H* + H* → H₂(g), at two neighbouring rebonded atoms at a step's foot (Ge–H and Ge–H)"], "about": "Plane-wave PAW DFT on slabs in the DFT code, with no zero-point terms. A learned potential proposed the structures, r²SCAN+rVV10 converged them, and any other method is a single point on those. This sort of step missed our check against measurements. Against 6 measured barriers to the desorption of H₂ from Si, Ge and diamond, and of HCl and HBr from Ge, with zero-point terms added and the lowest of our mechanisms for each, r²SCAN+rVV10 was off by 0.33 eV on average (15% of their mean size), and too high in 4. On the same structures the error was 0.34 eV (15%) in HSE06-D3(BJ), 0.43 eV (19%) in rev-vdW-DF2, 0.49 eV (21%) in RPBE. Of 8 differences over 0.3 eV between those cases, r²SCAN+rVV10 had the right sign in 8, and was off by 0.63 eV (39%) on average. Most of the references rest on desorption peaks with an assumed prefactor, and are uncertain by about 15%. The largest misses, on diamond, are each for one mechanism. RPBE has no dispersion term, so can put a state that dispersion binds, as it does a large adsorbed molecule, far too high. The methods' agreement is therefore also counted without it."}, {"for": ["CH₃* + H* → CH₄(g), at two neighbouring rebonded atoms at a step's foot (Ge–CH₃ and Ge–H)", "Cl* + H* → HCl(g), at two neighbouring rebonded atoms at a step's foot (Ge–Cl and Ge–H)"], "about": "Plane-wave PAW DFT on slabs in the DFT code, with no zero-point terms. A learned potential proposed the structures, r²SCAN+rVV10 converged them, and any other method is a single point on those. This sort of step missed our check against measurements. Against 6 measured barriers to the desorption of H₂ from Si, Ge and diamond, and of HCl and HBr from Ge, with zero-point terms added and the lowest of our mechanisms for each, r²SCAN+rVV10 was off by 0.33 eV on average (15% of their mean size), and too high in 4. On the same structures the error was 0.34 eV (15%) in HSE06-D3(BJ), 0.43 eV (19%) in rev-vdW-DF2, 0.49 eV (21%) in RPBE. Of 8 differences over 0.3 eV between those cases, r²SCAN+rVV10 had the right sign in 8, and was off by 0.63 eV (39%) on average. Most of the references rest on desorption peaks with an assumed prefactor, and are uncertain by about 15%. The largest misses, on diamond, are each for one mechanism. RPBE has no dispersion term, so can put a state that dispersion binds, as it does a large adsorbed molecule, far too high. The methods' agreement is therefore also counted without it. A value “on a cluster” is a hybrid's on the slab, corrected to the named method on a cluster that is cut from it, and so isn't independent of that hybrid's."}], "members": [{"member": "Br* + H* → HBr(g), at two neighbouring rebonded atoms at a step's foot (Ge–Br and Ge–H)", "note": "No path was found."}, {"member": "CH₃* + H* → CH₄(g), at two neighbouring rebonded atoms at a step's foot (Ge–CH₃ and Ge–H)", "note": "Its own record lists a doubt.", "r²SCAN+rVV10": 2.42, "CCSD(T) on a cluster": 2.75, "HSE06-D3(BJ)": 2.48, "rev-vdW-DF2": 2.17, "RPBE": 2.21, "ωB97M-V on a cluster": 2.78}, {"member": "Cl* + H* → HCl(g), at two neighbouring rebonded atoms at a step's foot (Ge–Cl and Ge–H)", "note": "Its own record lists a doubt. Its saddle is very loose, or another motion's.", "r²SCAN+rVV10": 1.93, "CCSD(T) on a cluster": 1.97, "HSE06-D3(BJ)": 1.88, "rev-vdW-DF2": 1.59, "RPBE": 1.61, "ωB97M-V on a cluster": 1.95}, {"member": "H* + H* → H₂(g), at two neighbouring rebonded atoms at a step's foot (Ge–H and Ge–H)", "note": "Its own record lists a doubt.", "r²SCAN+rVV10": 1.67, "HSE06-D3(BJ)": 1.68, "rev-vdW-DF2": 1.32, "RPBE": 1.37}], "agreement": {"margin": 0.03, "all methods but CCSD(T) on a cluster and RPBE and ωB97M-V on a cluster": {"on_each_member's_sign": {"agree": 3, "disagree": 0}, "on_each_pair's_order": {"agree": 3, "disagree": 0}}, "all methods": {"on_each_member's_sign": {"agree": 3, "disagree": 0}, "on_each_pair's_order": {"agree": 3, "disagree": 0}}, "HSE06-D3(BJ) against r²SCAN+rVV10": {"on_each_member's_sign": {"agree": 3, "disagree": 0}, "on_each_pair's_order": {"agree": 3, "disagree": 0}, "mean_difference": 0.00667, "mean_absolute_difference_as_percent_of_the_mean_size": 2.0, "mean_absolute_difference_in_changes_between_members_as_percent_of_their_mean_size": 14.7}, "rev-vdW-DF2 against r²SCAN+rVV10": {"on_each_member's_sign": {"agree": 3, "disagree": 0}, "on_each_pair's_order": {"agree": 3, "disagree": 0}, "mean_difference": -0.313, "mean_absolute_difference_as_percent_of_the_mean_size": 15.6, "mean_absolute_difference_in_changes_between_members_as_percent_of_their_mean_size": 13.3}, "RPBE against r²SCAN+rVV10": {"on_each_member's_sign": {"agree": 3, "disagree": 0}, "on_each_pair's_order": {"agree": 3, "disagree": 0}, "mean_difference": -0.277, "mean_absolute_difference_as_percent_of_the_mean_size": 13.8, "mean_absolute_difference_in_changes_between_members_as_percent_of_their_mean_size": 14.7}, "CCSD(T) on a cluster against r²SCAN+rVV10": {"on_each_member's_sign": {"agree": 2, "disagree": 0}, "on_each_pair's_order": {"agree": 1, "disagree": 0}, "mean_difference": 0.185, "mean_absolute_difference_as_percent_of_the_mean_size": 8.5, "mean_absolute_difference_in_changes_between_members_as_percent_of_their_mean_size": 59.2}, "ωB97M-V on a cluster against r²SCAN+rVV10": {"on_each_member's_sign": {"agree": 2, "disagree": 0}, "on_each_pair's_order": {"agree": 1, "disagree": 0}, "mean_difference": 0.19, "mean_absolute_difference_as_percent_of_the_mean_size": 8.7, "mean_absolute_difference_in_changes_between_members_as_percent_of_their_mean_size": 69.4}}}, {"quantity": "the largest rise on the whole way from the reactants to the products, any desorption included, in eV", "methods_and_checks": [{"for": ["Br* + H* → HBr(g), at two neighbouring rebonded atoms at a step's foot (Ge–Br and Ge–H)", "H* + H* → H₂(g), at two neighbouring rebonded atoms at a step's foot (Ge–H and Ge–H)"], "about": "Plane-wave PAW DFT on slabs in the DFT code, with no zero-point terms. A learned potential proposed the structures, r²SCAN+rVV10 converged them, and any other method is a single point on those. This sort of step missed our check against measurements. Against 6 measured barriers to the desorption of H₂ from Si, Ge and diamond, and of HCl and HBr from Ge, with zero-point terms added and the lowest of our mechanisms for each, r²SCAN+rVV10 was off by 0.33 eV on average (15% of their mean size), and too high in 4. On the same structures the error was 0.34 eV (15%) in HSE06-D3(BJ), 0.43 eV (19%) in rev-vdW-DF2, 0.49 eV (21%) in RPBE. Of 8 differences over 0.3 eV between those cases, r²SCAN+rVV10 had the right sign in 8, and was off by 0.63 eV (39%) on average. Most of the references rest on desorption peaks with an assumed prefactor, and are uncertain by about 15%. The largest misses, on diamond, are each for one mechanism. RPBE has no dispersion term, so can put a state that dispersion binds, as it does a large adsorbed molecule, far too high. The methods' agreement is therefore also counted without it."}, {"for": ["CH₃* + H* → CH₄(g), at two neighbouring rebonded atoms at a step's foot (Ge–CH₃ and Ge–H)", "Cl* + H* → HCl(g), at two neighbouring rebonded atoms at a step's foot (Ge–Cl and Ge–H)"], "about": "Plane-wave PAW DFT on slabs in the DFT code, with no zero-point terms. A learned potential proposed the structures, r²SCAN+rVV10 converged them, and any other method is a single point on those. This sort of step missed our check against measurements. Against 6 measured barriers to the desorption of H₂ from Si, Ge and diamond, and of HCl and HBr from Ge, with zero-point terms added and the lowest of our mechanisms for each, r²SCAN+rVV10 was off by 0.33 eV on average (15% of their mean size), and too high in 4. On the same structures the error was 0.34 eV (15%) in HSE06-D3(BJ), 0.43 eV (19%) in rev-vdW-DF2, 0.49 eV (21%) in RPBE. Of 8 differences over 0.3 eV between those cases, r²SCAN+rVV10 had the right sign in 8, and was off by 0.63 eV (39%) on average. Most of the references rest on desorption peaks with an assumed prefactor, and are uncertain by about 15%. The largest misses, on diamond, are each for one mechanism. RPBE has no dispersion term, so can put a state that dispersion binds, as it does a large adsorbed molecule, far too high. The methods' agreement is therefore also counted without it. A value “on a cluster” is a hybrid's on the slab, corrected to the named method on a cluster that is cut from it, and so isn't independent of that hybrid's."}], "members": [{"member": "Br* + H* → HBr(g), at two neighbouring rebonded atoms at a step's foot (Ge–Br and Ge–H)", "note": "No path was found."}, {"member": "CH₃* + H* → CH₄(g), at two neighbouring rebonded atoms at a step's foot (Ge–CH₃ and Ge–H)", "note": "Its own record lists a doubt.", "r²SCAN+rVV10": 2.42, "CCSD(T) on a cluster": 2.75, "HSE06-D3(BJ)": 2.48, "rev-vdW-DF2": 2.17, "RPBE": 2.21, "ωB97M-V on a cluster": 2.78}, {"member": "Cl* + H* → HCl(g), at two neighbouring rebonded atoms at a step's foot (Ge–Cl and Ge–H)", "note": "Its own record lists a doubt.", "r²SCAN+rVV10": 2.31, "HSE06-D3(BJ)": 2.32, "rev-vdW-DF2": 2.14, "RPBE": 1.79}, {"member": "H* + H* → H₂(g), at two neighbouring rebonded atoms at a step's foot (Ge–H and Ge–H)", "note": "Its own record lists a doubt.", "r²SCAN+rVV10": 1.7, "HSE06-D3(BJ)": 1.74, "rev-vdW-DF2": 1.51, "RPBE": 1.38}], "agreement": {"margin": 0.03, "all methods but CCSD(T) on a cluster and RPBE and ωB97M-V on a cluster": {"on_each_member's_sign": {"agree": 3, "disagree": 0}, "on_each_pair's_order": {"agree": 2, "disagree": 0, "too_close_to_tell": 1}}, "all methods": {"on_each_member's_sign": {"agree": 3, "disagree": 0}, "on_each_pair's_order": {"agree": 2, "disagree": 0, "too_close_to_tell": 1}}, "HSE06-D3(BJ) against r²SCAN+rVV10": {"on_each_member's_sign": {"agree": 3, "disagree": 0}, "on_each_pair's_order": {"agree": 3, "disagree": 0}, "mean_difference": 0.0367, "mean_absolute_difference_as_percent_of_the_mean_size": 1.7, "mean_absolute_difference_in_changes_between_members_as_percent_of_their_mean_size": 6.9}, "rev-vdW-DF2 against r²SCAN+rVV10": {"on_each_member's_sign": {"agree": 3, "disagree": 0}, "on_each_pair's_order": {"agree": 2, "disagree": 0, "too_close_to_tell": 1}, "mean_difference": -0.203, "mean_absolute_difference_as_percent_of_the_mean_size": 9.5, "mean_absolute_difference_in_changes_between_members_as_percent_of_their_mean_size": 11.1}, "RPBE against r²SCAN+rVV10": {"on_each_member's_sign": {"agree": 3, "disagree": 0}, "on_each_pair's_order": {"agree": 3, "disagree": 0}, "mean_difference": -0.35, "mean_absolute_difference_as_percent_of_the_mean_size": 16.3, "mean_absolute_difference_in_changes_between_members_as_percent_of_their_mean_size": 43.1}}}, {"quantity": "the reaction energy, in eV", "methods_and_checks": [{"for": ["Br* + H* → HBr(g), at two neighbouring rebonded atoms at a step's foot (Ge–Br and Ge–H)", "H* + H* → H₂(g), at two neighbouring rebonded atoms at a step's foot (Ge–H and Ge–H)"], "about": "Plane-wave PAW DFT on slabs in the DFT code, with no zero-point terms. A learned potential proposed the structures, r²SCAN+rVV10 converged them, and any other method is a single point on those. This sort of step missed our check against measurements. Against 6 measured barriers to the desorption of H₂ from Si, Ge and diamond, and of HCl and HBr from Ge, with zero-point terms added and the lowest of our mechanisms for each, r²SCAN+rVV10 was off by 0.33 eV on average (15% of their mean size), and too high in 4. On the same structures the error was 0.34 eV (15%) in HSE06-D3(BJ), 0.43 eV (19%) in rev-vdW-DF2, 0.49 eV (21%) in RPBE. Of 8 differences over 0.3 eV between those cases, r²SCAN+rVV10 had the right sign in 8, and was off by 0.63 eV (39%) on average. Most of the references rest on desorption peaks with an assumed prefactor, and are uncertain by about 15%. The largest misses, on diamond, are each for one mechanism. RPBE has no dispersion term, so can put a state that dispersion binds, as it does a large adsorbed molecule, far too high. The methods' agreement is therefore also counted without it."}, {"for": ["CH₃* + H* → CH₄(g), at two neighbouring rebonded atoms at a step's foot (Ge–CH₃ and Ge–H)", "Cl* + H* → HCl(g), at two neighbouring rebonded atoms at a step's foot (Ge–Cl and Ge–H)"], "about": "Plane-wave PAW DFT on slabs in the DFT code, with no zero-point terms. A learned potential proposed the structures, r²SCAN+rVV10 converged them, and any other method is a single point on those. This sort of step missed our check against measurements. Against 6 measured barriers to the desorption of H₂ from Si, Ge and diamond, and of HCl and HBr from Ge, with zero-point terms added and the lowest of our mechanisms for each, r²SCAN+rVV10 was off by 0.33 eV on average (15% of their mean size), and too high in 4. On the same structures the error was 0.34 eV (15%) in HSE06-D3(BJ), 0.43 eV (19%) in rev-vdW-DF2, 0.49 eV (21%) in RPBE. Of 8 differences over 0.3 eV between those cases, r²SCAN+rVV10 had the right sign in 8, and was off by 0.63 eV (39%) on average. Most of the references rest on desorption peaks with an assumed prefactor, and are uncertain by about 15%. The largest misses, on diamond, are each for one mechanism. RPBE has no dispersion term, so can put a state that dispersion binds, as it does a large adsorbed molecule, far too high. The methods' agreement is therefore also counted without it. A value “on a cluster” is a hybrid's on the slab, corrected to the named method on a cluster that is cut from it, and so isn't independent of that hybrid's."}], "members": [{"member": "Br* + H* → HBr(g), at two neighbouring rebonded atoms at a step's foot (Ge–Br and Ge–H)", "r²SCAN+rVV10": 2.49, "HSE06-D3(BJ)": 2.56, "rev-vdW-DF2": 2.32, "RPBE": 1.91}, {"member": "CH₃* + H* → CH₄(g), at two neighbouring rebonded atoms at a step's foot (Ge–CH₃ and Ge–H)", "note": "Its own record lists a doubt.", "r²SCAN+rVV10": 1.42, "HSE06-D3(BJ)": 1.47, "rev-vdW-DF2": 1.28, "RPBE": 0.9}, {"member": "Cl* + H* → HCl(g), at two neighbouring rebonded atoms at a step's foot (Ge–Cl and Ge–H)", "note": "Its own record lists a doubt.", "r²SCAN+rVV10": 2.31, "HSE06-D3(BJ)": 2.32, "rev-vdW-DF2": 2.14, "RPBE": 1.79}, {"member": "H* + H* → H₂(g), at two neighbouring rebonded atoms at a step's foot (Ge–H and Ge–H)", "note": "Its own record lists a doubt.", "r²SCAN+rVV10": 1.7, "HSE06-D3(BJ)": 1.74, "rev-vdW-DF2": 1.51, "RPBE": 1.36}], "agreement": {"margin": 0.03, "all methods but RPBE": {"on_each_member's_sign": {"agree": 4, "disagree": 0}, "on_each_pair's_order": {"agree": 6, "disagree": 0}}, "all methods": {"on_each_member's_sign": {"agree": 4, "disagree": 0}, "on_each_pair's_order": {"agree": 6, "disagree": 0}}, "HSE06-D3(BJ) against r²SCAN+rVV10": {"on_each_member's_sign": {"agree": 4, "disagree": 0}, "on_each_pair's_order": {"agree": 6, "disagree": 0}, "mean_difference": 0.0425, "mean_absolute_difference_as_percent_of_the_mean_size": 2.1, "mean_absolute_difference_in_changes_between_members_as_percent_of_their_mean_size": 5.0}, "rev-vdW-DF2 against r²SCAN+rVV10": {"on_each_member's_sign": {"agree": 4, "disagree": 0}, "on_each_pair's_order": {"agree": 6, "disagree": 0}, "mean_difference": -0.168, "mean_absolute_difference_as_percent_of_the_mean_size": 8.5, "mean_absolute_difference_in_changes_between_members_as_percent_of_their_mean_size": 3.9}, "RPBE against r²SCAN+rVV10": {"on_each_member's_sign": {"agree": 4, "disagree": 0}, "on_each_pair's_order": {"agree": 6, "disagree": 0}, "mean_difference": -0.49, "mean_absolute_difference_as_percent_of_the_mean_size": 24.7, "mean_absolute_difference_in_changes_between_members_as_percent_of_their_mean_size": 18.8}}}]}